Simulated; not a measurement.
{"material": "amorphous SiO₂/largely crystalline HfO₂ with an oxide layer of 50% B and 50% Zr", "family": "dipole layers between amorphous silica and largely crystalline hafnia", "design": {"dopant": "B", "codopant": "Zr", "share": 50}, "added_cations_1e14_per_cm2": {"B": 3.63, "Zr": 3.63}, "method": "Learned potentials made this structure. NEP89 quenched the two films, and PET-MAD relaxed them, and then, with every mass set to 25 u, melted the middle of the stack at 5000 K, held it at 3200 K for 4.5 ps, cooled it to 1400 K in 9 ps and then to 100 K, and relaxed it. r²SCAN at 500 eV (PAW, Γ point, dipole correction) then relaxed it for up to 12 steps, towards 0.12 eV/Å. Atoms tagged 0 stayed where the potentials put them, and those tagged 2 moved as one body. The undoped stacks' and crystalline oxides' values were calculated beforehand in the DFT code, with the same PAW files. A threshold shift is the vacuum step of a blank, which is the same stack with a layer of HfO₂, less this stack's.", "check_against_measurements": "This method missed its check: for six elements, differences between mean shifts were 0.32 V off, where 0.25 was allowed and predicting no change gives 0.44. That supports a large change's direction, and not its size. The other quantities are unchecked. No measured shift was compared for B. No measured shift was compared for Zr.", "limits": "There is no silicon channel, gate metal or fixed charge, and the layer was put at the interface by hand. The potentials have no explicit long-range electrostatics. PET-MAD's energies favour large dipoles more than r²SCAN's do, so it probably exaggerates differences between layers. The slab's free faces can set its gap. The melt's height is fixed by an assumed volume for each oxide, which the added thickness mostly repeats.", "note": "This is one small glass. Its step scatters from glass to glass by 0.6 to 1.2 V, depending on the layer, so only the mean of many is a prediction. A state's shares are as the DFT code divides it among the atoms, and another division would give other shares.", "zero_of_the_shifts": "The blank only adds HfO₂ to HfO₂, which should shift nothing, yet its vacuum step lies 0.26 ± 0.05 V from that of the stack with no layer, for an unknown cause. So the zero of these shifts is unsure by about that much, and those from the blank were mostly more negative than the measured ones. This layer's mean shift is negative from the blank and positive from the stack with no layer, so the calculation doesn't show which way it moves a threshold.", "threshold_shift_of_all_cells_V": {"mean": -0.126, "standard_error": 0.064, "cells": 127, "mean_from_the_stack_with_no_layer": 0.138}, "r2SCAN": {"vacuum_step_hafnia_less_silica_eV": -0.077, "slab_gap_eV": 3.761, "highest_filled_state_shares": {"O": 0.95, "Si": 0.0, "Hf": 0.05, "Zr": 0.0, "B": 0.0}, "lowest_empty_state_shares": {"O": 0.3, "Si": 0.01, "Hf": 0.05, "Zr": 0.63, "B": 0.01}, "threshold_shift_V": -1.274, "largest_force_left_eV_per_angstrom": 0.114, "dopants": {"B": {"effective_coordination_number": 2.95, "oxygen_bond_angstrom": 1.374, "share_of_its_oxygens_on_Si": 0.08, "share_of_its_oxygens_on_Hf": 0.5}, "Zr": {"effective_coordination_number": 4.59, "oxygen_bond_angstrom": 2.034, "share_of_its_oxygens_on_Si": 0.06, "share_of_its_oxygens_on_Hf": 0.59}}, "Si_O_Si_bridges": 47, "oxygens_on_one_Si": 2, "O_O_bonds": 0}, "structure_from_the_learned_potentials": {"cell_angstrom": [10.5, 10.5, 29.0], "elements": "O O O O Si O O Si O Si O Si O O O O O Si Si O O Si Si Si O Si O O O Si O O O Si Si O O O Si O Si O O Si O Si O O Si O O O O O Si O O O O O O Si O Si Si O O O Si O O Si O O Hf O O O O O Hf O Hf Hf O O O Hf Hf O Hf Hf O O Hf Hf O O O O O O O O O Hf O O Hf Hf O O O O O O O Hf O O O Hf Hf Hf O Hf Hf O O O Hf O O O Hf O O O Hf O Hf O Hf O O O Zr O O B Zr O O Zr B B O O O O Zr O O B O O", "tags": "1110101011001110101010100111111101010000011100000000000110011100111100011122121222121121222221111111221212212122121121211121112222122112211121221111111111111111111111", "positions_angstrom": [[2.357, 5.902, 11.63], [7.671, 8.203, 9.821], [9.737, 2.358, 12.133], [5.884, 2.443, 5.591], [0.478, 2.715, 11.086], [0.564, 1.267, 5.506], [6.987, 1.899, 12.1], [8.22, 1.629, 8.391], [8.822, 5.942, 9.355], [3.567, 5.413, 10.615], [4.979, 0.571, 7.356], [3.121, 4.092, 7.774], [6.392, 9.868, 11.696], [0.382, 9.411, 9.734], [0.907, 8.168, 11.963], [8.508, 2.124, 5.351], [9.008, 9.422, 11.664], [9.2, 8.319, 5.968], [1.401, 8.335, 9.071], [8.0, 7.351, 5.362], [5.656, 1.02, 9.878], [5.835, 0.018, 8.609], [7.553, 8.729, 11.377], [1.862, 1.843, 8.868], [3.276, 1.653, 5.722], [4.284, 7.855, 9.147], [8.424, 1.975, 9.938], [3.117, 4.948, 9.143], [0.053, 4.083, 10.335], [0.972, 6.71, 11.307], [8.107, 4.225, 11.269], [0.973, 6.885, 9.684], [7.012, 6.582, 7.639], [9.313, 5.128, 10.644], [3.934, 6.487, 6.26], [2.922, 8.624, 9.574], [9.583, 1.3, 7.588], [5.411, 6.386, 5.566], [4.66, 1.943, 6.54], [0.157, 7.94, 5.319], [6.974, 6.236, 6.038], [0.815, 0.193, 12.049], [3.136, 1.994, 9.86], [8.233, 2.62, 11.404], [1.915, 0.639, 7.776], [9.534, 1.0, 5.984], [1.792, 3.168, 7.906], [2.84, 7.321, 5.401], [8.152, 7.243, 8.599], [7.395, 0.229, 8.203], [2.162, 9.77, 5.515], [4.149, 7.168, 7.702], [7.429, 4.682, 5.719], [3.195, 5.057, 6.486], [1.643, 8.293, 5.898], [4.422, 1.466, 12.083], [4.555, 6.695, 10.302], [9.048, 9.944, 5.717], [7.467, 2.858, 7.633], [10.056, 6.046, 11.758], [4.1, 4.035, 11.341], [5.85, 0.888, 11.476], [4.41, 3.12, 7.63], [1.981, 0.748, 6.131], [3.422, 2.541, 11.362], [0.618, 1.687, 9.863], [5.394, 9.02, 8.99], [1.862, 2.699, 12.016], [7.337, 3.072, 6.025], [9.196, 7.953, 7.571], [1.437, 8.235, 7.495], [0.107, 9.442, 11.346], [3.933, 3.431, 20.026], [1.828, 6.195, 16.824], [2.213, 0.527, 23.253], [0.461, 6.926, 23.678], [1.946, 6.613, 19.271], [2.217, 9.774, 21.669], [9.068, 8.719, 17.913], [5.714, 9.781, 21.666], [9.212, 0.529, 23.251], [5.714, 7.254, 21.866], [9.552, 10.066, 19.586], [5.713, 0.531, 23.25], [9.563, 6.107, 18.406], [7.744, 0.455, 19.442], [5.713, 2.004, 21.86], [9.252, 9.83, 16.083], [7.464, 8.368, 22.149], [7.464, 4.486, 23.622], [5.713, 5.781, 23.254], [0.465, 3.114, 22.151], [3.965, 4.485, 23.626], [0.516, 3.717, 19.962], [7.651, 7.262, 18.337], [7.137, 1.951, 18.212], [7.294, 5.698, 19.533], [4.181, 8.646, 19.948], [5.49, 7.559, 13.984], [0.276, 1.039, 19.998], [0.464, 4.484, 23.623], [9.214, 7.249, 21.857], [7.703, 3.108, 15.193], [7.467, 6.928, 23.676], [5.872, 8.436, 17.991], [7.464, 3.118, 22.149], [2.214, 7.247, 21.863], [0.146, 9.578, 14.45], [3.962, 8.366, 22.153], [9.06, 4.449, 19.507], [7.464, 9.736, 23.624], [0.462, 9.733, 23.62], [7.371, 3.198, 20.003], [2.214, 1.997, 21.862], [0.243, 8.466, 19.906], [2.444, 1.44, 17.944], [3.961, 6.927, 23.681], [5.669, 4.428, 19.486], [9.215, 2.0, 21.862], [6.91, 6.449, 16.647], [4.237, 5.689, 18.88], [2.382, 4.68, 19.569], [3.963, 3.117, 22.151], [3.637, 7.556, 18.383], [5.456, 0.928, 18.534], [0.603, 2.063, 18.397], [2.213, 5.777, 23.255], [5.713, 4.532, 21.668], [3.963, 1.677, 23.677], [3.965, 9.735, 23.626], [2.798, 0.072, 16.67], [7.462, 1.678, 23.675], [9.211, 9.777, 21.666], [0.025, 8.052, 16.064], [5.895, 9.808, 19.562], [9.214, 4.526, 21.665], [0.463, 1.675, 23.681], [1.99, 0.936, 15.062], [0.503, 7.555, 18.094], [10.296, 0.398, 17.534], [9.213, 5.78, 23.249], [1.587, 4.009, 17.731], [0.464, 8.363, 22.148], [2.216, 4.526, 21.67], [7.468, 8.471, 20.037], [4.561, 10.067, 16.002], [3.103, 6.177, 15.082], [1.868, 7.781, 14.494], [6.179, 3.714, 17.656], [0.768, 8.379, 14.939], [6.497, 4.77, 15.569], [1.9, 4.481, 15.335], [7.056, 5.76, 13.913], [5.74, 8.489, 15.79], [1.689, 4.816, 16.62], [6.583, 6.917, 13.407], [9.17, 2.987, 18.146], [4.633, 4.867, 15.042], [9.32, 1.285, 14.84], [4.14, 7.25, 16.411], [0.559, 1.013, 13.806], [7.236, 7.468, 12.306], [2.185, 8.86, 17.63], [8.22, 1.914, 15.47], [7.612, 9.039, 15.452], [7.762, 1.076, 16.482]]}, "structure_after_r2SCAN": {"cell_angstrom": [10.5, 10.5, 29.0], "elements": "O O O O Si O O Si O Si O Si O O O O O Si Si O O Si Si Si O Si O O O Si O O O Si Si O O O Si O Si O O Si O Si O O Si O O O O O Si O O O O O O Si O Si Si O O O Si O O Si O O Hf O O O O O Hf O Hf Hf O O O Hf Hf O Hf Hf O O Hf Hf O O O O O O O O O Hf O O Hf Hf O O O O O O O Hf O O O Hf Hf Hf O Hf Hf O O O Hf O O O Hf O O O Hf O Hf O Hf O O O Zr O O B Zr O O Zr B B O O O O Zr O O B O O", "tags": "1110101011001110101010100111111101010000011100000000000110011100111100011122121222121121222221111111221212212122121121211121112222122112211121221111111111111111111111", "positions_angstrom": [[2.388, 5.923, 11.612], [7.704, 8.217, 9.819], [9.752, 2.386, 12.11], [5.884, 2.443, 5.591], [0.5, 2.735, 11.086], [0.564, 1.267, 5.506], [6.997, 1.952, 12.072], [8.22, 1.629, 8.391], [8.853, 5.958, 9.345], [3.588, 5.42, 10.601], [4.979, 0.571, 7.356], [3.121, 4.092, 7.774], [6.458, 9.914, 11.663], [0.44, 9.454, 9.738], [0.964, 8.211, 11.967], [8.508, 2.124, 5.351], [9.072, 9.481, 11.639], [9.2, 8.319, 5.968], [1.433, 8.364, 9.072], [8.0, 7.351, 5.362], [5.656, 1.032, 9.866], [5.835, 0.018, 8.609], [7.623, 8.776, 11.369], [1.862, 1.843, 8.868], [3.276, 1.653, 5.722], [4.306, 7.858, 9.142], [8.429, 2.002, 9.925], [3.116, 4.952, 9.136], [0.092, 4.113, 10.341], [1.013, 6.751, 11.311], [8.14, 4.263, 11.258], [1.008, 6.919, 9.688], [7.012, 6.582, 7.639], [9.354, 5.161, 10.644], [3.934, 6.487, 6.26], [2.959, 8.65, 9.56], [9.583, 1.3, 7.588], [5.411, 6.386, 5.566], [4.66, 1.943, 6.54], [0.157, 7.94, 5.319], [6.974, 6.236, 6.038], [0.874, 0.259, 12.044], [3.142, 1.995, 9.85], [8.258, 2.659, 11.391], [1.915, 0.639, 7.776], [9.534, 1.0, 5.984], [1.792, 3.168, 7.906], [2.84, 7.321, 5.401], [8.152, 7.243, 8.599], [7.395, 0.229, 8.203], [2.162, 9.77, 5.515], [4.149, 7.168, 7.702], [7.429, 4.682, 5.719], [3.195, 5.057, 6.486], [1.643, 8.293, 5.898], [4.442, 1.476, 12.066], [4.582, 6.694, 10.284], [9.048, 9.944, 5.717], [7.467, 2.858, 7.633], [10.097, 6.087, 11.749], [4.134, 4.041, 11.311], [5.879, 0.917, 11.464], [4.41, 3.12, 7.63], [1.981, 0.748, 6.131], [3.447, 2.553, 11.344], [0.619, 1.712, 9.857], [5.425, 9.011, 8.973], [1.895, 2.737, 11.997], [7.337, 3.072, 6.025], [9.196, 7.953, 7.571], [1.437, 8.235, 7.495], [0.176, 9.5, 11.356], [4.121, 3.694, 20.12], [1.955, 6.418, 16.915], [2.407, 0.802, 23.353], [0.655, 7.2, 23.777], [2.139, 6.87, 19.359], [2.411, 10.048, 21.769], [9.242, 8.986, 18.008], [5.908, 10.056, 21.765], [9.406, 0.803, 23.351], [5.908, 7.529, 21.966], [9.73, 10.322, 19.697], [5.907, 0.806, 23.35], [9.746, 6.368, 18.52], [7.937, 0.727, 19.526], [5.907, 2.279, 21.96], [9.41, 10.057, 16.19], [7.658, 8.642, 22.249], [7.658, 4.76, 23.722], [5.907, 6.055, 23.354], [0.659, 3.388, 22.251], [4.159, 4.759, 23.726], [0.705, 3.964, 20.069], [7.835, 7.514, 18.453], [7.328, 2.208, 18.302], [7.483, 5.956, 19.635], [4.376, 8.926, 20.058], [5.688, 7.765, 14.082], [0.465, 1.288, 20.073], [0.658, 4.758, 23.722], [9.408, 7.524, 21.956], [7.845, 3.312, 15.298], [7.661, 7.202, 23.776], [6.054, 8.693, 18.093], [7.658, 3.392, 22.248], [2.408, 7.521, 21.963], [0.211, 9.7, 14.463], [4.156, 8.64, 22.253], [9.258, 4.702, 19.606], [7.658, 10.01, 23.724], [0.656, 10.008, 23.72], [7.562, 3.455, 20.089], [2.408, 2.271, 21.962], [0.426, 8.727, 20.001], [2.621, 1.699, 17.938], [4.155, 7.201, 23.781], [5.853, 4.689, 19.599], [9.409, 2.274, 21.962], [7.067, 6.7, 16.755], [4.44, 5.973, 19.021], [2.568, 4.942, 19.685], [4.157, 3.392, 22.251], [3.838, 7.822, 18.516], [5.649, 1.2, 18.632], [0.789, 2.305, 18.472], [2.407, 6.052, 23.355], [5.907, 4.807, 21.767], [4.157, 1.951, 23.777], [4.159, 10.01, 23.726], [2.942, 0.283, 16.72], [7.656, 1.953, 23.775], [9.405, 10.052, 21.766], [0.203, 8.291, 16.179], [6.086, 10.08, 19.664], [9.408, 4.801, 21.765], [0.657, 1.949, 23.78], [2.121, 1.023, 15.044], [0.693, 7.802, 18.209], [10.503, 0.657, 17.576], [9.407, 6.054, 23.348], [1.76, 4.25, 17.854], [0.658, 8.638, 22.248], [2.41, 4.8, 21.77], [7.665, 8.748, 20.126], [4.719, 10.273, 16.086], [3.249, 6.393, 15.211], [1.972, 7.942, 14.539], [6.36, 3.97, 17.76], [0.884, 8.549, 15.004], [6.656, 4.99, 15.726], [2.06, 4.688, 15.449], [7.231, 5.936, 14.037], [5.906, 8.695, 15.897], [1.841, 5.037, 16.735], [6.74, 7.069, 13.505], [9.368, 3.259, 18.227], [4.803, 5.113, 15.179], [9.495, 1.532, 14.898], [4.278, 7.488, 16.52], [0.665, 1.091, 13.833], [7.331, 7.537, 12.323], [2.375, 9.096, 17.728], [8.403, 2.133, 15.564], [7.769, 9.274, 15.56], [7.98, 1.294, 16.588]]}, "run_times": ["melt and quench of 2 cells with the learned potential PET-MAD, 64 runs (166 atoms): 2,030 to 6,661 s each on 4 vCPUs (AMD EPYC, Intel Xeon).", "r²SCAN relaxation, 127 runs (166 atoms): 93 to 760 s each on 16 vCPUs (AMD EPYC, Intel Xeon).", "HSE06 single point, 4 runs (166 atoms): 392 to 608 s each on 16 vCPUs (AMD EPYC)."]}